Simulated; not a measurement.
{"formula": "Hf", "space_group": "P6_3/mmc", "property": "the elastic constants, and the bulk, shear and Young's moduli", "method": {"name": "small strains, starting from the crystal as relaxed in RPBE", "program": "our DFT code", "run_in": "RPBE", "as_run": ["Our DFT code strained the relaxed crystal, in RPBE."], "in_general": "The cell is strained slightly along each independent direction, its atoms are relaxed, and the elastic constants are read from the stresses, in the ground state's own method and magnetic order. The moduli are Hill's means for a dense polycrystal at 0 K. They say how a perfect crystal gives at first, and nothing of when it yields or breaks. Our DFT code, VASP or ABINIT gives the forces and stresses, and our own scripts fit the constants to them. Outside our DFT code they also relax the atoms, and they correct VASP's stress for its cutoff."}, "notes": ["Our DFT code strained the relaxed crystal, in RPBE."], "values": {"bulk_modulus_in_GPa": 102, "shear_modulus_in_GPa": 56, "Young's_modulus_in_GPa": 142}, "structure": {"cell": {"a": 3.233, "c": 5.114}, "sites": [["Hf", "2c", "1/3", "2/3", 0.25]], "relaxed_in": "RPBE", "starting_structure": "a measured one from the Crystallography Open Database"}, "notes_on_the_results": {"notes": ["Elastic constants in GPa (atoms relaxed under strains of about 2%, x along a and y in the plane of a and b): C₁₁ = 175, C₁₂ = 65.9, C₁₃ = 62.3, C₃₃ = 187, C₄₄ = 54.4.", "A polycrystal, by Hill's mean: bulk modulus 102 GPa, shear modulus 55.8 GPa, Young's modulus 142 GPa, Poisson's ratio 0.27."]}, "run_times": {"this_calculation": ["Our DFT code, RPBE relaxation in a fixed cell for the elastic constants, 2 runs (2 atoms, 10,000 k-points, 1 step): 7 s each on 4 vCPUs (AMD EPYC).", "Our DFT code, RPBE relaxation in a fixed cell for the elastic constants, 2 runs (2 atoms, 10,000 k-points, 3 steps): 38 to 40 s each on 16 vCPUs (Intel Xeon).", "Together these used 22 vCPU-minutes."]}}